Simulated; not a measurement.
{"formula": "LaCeN2", "space_group": "R-3m", "property": "band gap", "method": {"name": "HSE06, without phonons or spin–orbit coupling", "program": "dft", "known_error": "In our tests HSE06 left no gap in two magnets that are measured to have one of about 1 eV or more."}, "notes": ["The calculation keeps the crystal's symmetry, so it could miss a gap that needs orbitals or charges to order, or atoms to pair.", "The remaining notes are on the crystal's structure and ground state.", "r²SCAN leaves the 4f electron of trivalent Ce at the Fermi level, which can make an insulator a metal. A partly filled 4f shell has several states in r²SCAN, and a calculation can end in one that is up to 0.1 eV per atom above the lowest.", "r²SCAN can give a metal moments that are too large, or that the real one lacks, and can choose the wrong order."], "caution": "The crystal's structure or ground state is in some doubt; see the notes after the results.", "values": {"band_gap_eV": 0.0, "sizes_of_the_largest_moments_within_atomic_spheres_μB": {"Ce": 0.76}}, "structure": {"cell": {"a": 3.654, "c": 17.994}, "sites": [["La", "3a", 0, 0, 0], ["Ce", "3b", 0, 0, 0.5], ["N", "6c", 0, 0, 0.2439]], "relaxed_in": "r²SCAN", "starting_structure": "a calculated one from the Materials Project"}, "ground_state": {"method": "r²SCAN", "program": "dft", "energy_above_hull_meV_per_atom": 0, "band_gap_eV": 0.0, "magnetic_order": "antiferromagnetic", "kind_of_order_is_decided_in_this_method": false}, "notes_on_the_results": {"notes": ["The remaining notes are on the crystal's structure and ground state.", "The magnetic order is undecided, since the lowest states are too close to rank with confidence."]}, "run_times": {"this_property": ["HSE06 single point with band energies, 2 runs (8 atoms, 121 k-points, bands at 6 k-points, spin-polarised): 4.9 to 5.0 min each on 16 vCPUs (AMD EPYC).", "PBEsol+U single point, 2 runs (8 atoms, 16 k-points, spin-polarised): 7 to 9 s each on 4 vCPUs (Intel Xeon).", "PBEsol+U search for the lowest filling of the orbitals (8 atoms, 16 k-points, spin-polarised, light settings): 23 s on 4 vCPUs (AMD EPYC 7R43).", "Together these used 2.7 vCPU-hours."]}}